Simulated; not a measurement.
{"formula": "LaIn(AsO4)2", "space_group": "I-4", "property": "piezoelectric response", "method": {"name": "r²SCAN, from the Berry phases and stresses of strained cells, the Born charges and the vibrations at Γ, at 0 K", "program": "dft", "known_error": "In our tests of r²SCAN on three crystals like wurtzite, d₃₃ was 2 to 20% from the measured one, and a soft crystal's coefficients, or those whose electrons' and atoms' parts largely cancel, can be much further off."}, "notes": ["The coefficients are the independent ones of one domain, in Voigt's notation, with x along a and y in the plane of a and b. e is for a held strain, and d for a free crystal. Both change sign in the inverted crystal.", "The remaining notes are on the crystal's structure and ground state.", "The gap in r²SCAN is typically 20 to 30% too narrow, by our tests."], "values": {"largest_longitudinal_e_C_per_m2": 1.28, "largest_longitudinal_d_pC_per_N": 22.2, "largest_shear_d_pC_per_N": 44.3, "size_of_hydrostatic_d_pC_per_N": 0.0, "largest_longitudinal_g_mV_m_per_N": 113, "largest_thickness_coupling_k2_percent": 5.3, "largest_shear_thickness_coupling_k2_percent": 23.7, "largest_clamped_film_e31f_C_per_m2": 1.85, "largest_harvesting_figure_GPa": 20.2, "e_C_per_m2": {"e14": -0.17, "e15": 1.1, "e31": 1.1, "e36": 0.03}, "d_pC_per_N": {"d14": -6.6, "d15": 43.8, "d31": 13.2, "d36": -5.9}, "elastic_constants_GPa": {"C11": 230, "C12": 140, "C13": 105, "C33": 173, "C44": 25.1, "C66": 70.2, "C16": 17.0}}, "structure": {"cell": {"a": 5.015, "c": 11.577}, "sites": [["La", "2a", 0, 0, 0], ["In", "2c", 0, 0.5, 0.25], ["As", "2b", 0, 0, 0.5], ["As", "2d", 0, 0.5, 0.75], ["O", "8g", 0.1339, 0.2489, 0.4194], ["O", "8g", 0.1581, 0.7505, 0.8223]], "relaxed_in": "r²SCAN", "starting_structure": "a calculated one from the Alexandria database"}, "ground_state": {"method": "r²SCAN", "program": "dft", "energy_above_hull_meV_per_atom": 67, "magnetic_order": "none"}, "notes_on_the_results": {"notes": ["The longitudinal e is largest in size along (x, y, z) = (0.04, 0.82, 0.58), at −1.28 C/m². Of that, +0.01 comes from the electrons with the atoms held, and −1.29 from the atoms' shifts, to which the vibration at 117 cm⁻¹ (46% In, 33% O and 15% La, by kinetic energy) gives −0.81.", "A plate's most nearly longitudinal thickness vibration has a coupling k² of up to 5.3%, with the plate's normal along (x, y, z) = (0.06, 0.76, 0.64). Along it, the static permittivity with the cell held is 17.4, and the stiffness against stretching is 183 GPa. A shear thickness vibration's k² is up to 23.7%, with the normal along (x, y, z) = (0.07, 1.00, 0.00). Its motion is along (x, y, z) = (0.00, 0.00, 1.00), with an e of 1.11 C/m² in size and a stiffness at zero field of 25.1 GPa. The static permittivity along that normal is 17.9.", "In a film that its substrate holds in the plane, the transverse coefficient e₃₁,f, which is the charge on its faces for a stretch in the plane, is up to 1.85 C/m² in size, with the film's normal along (x, y, z) = (−0.21, 0.86, 0.47). With that normal, e₃₁,f is +1.85 C/m² for a stretch along (x, y, z) = (0.63, 0.48, −0.61), against +0.84 for one across that. Of the +1.85, −0.01 comes from the electrons with the atoms held, and +1.86 from the atoms' shifts, to which the vibration at 117 cm⁻¹ (46% In, 33% O and 15% La, by kinetic energy) gives +1.40. The harvesting figure e₃₁,f²/ε is up to 20.2 GPa, with the normal along (x, y, z) = (−0.19, 0.85, 0.49), where the film's relative permittivity is 19.2.", "In size, the largest longitudinal d is 22.2 pC/N, along (x, y, z) = (0.07, 0.81, 0.58). The largest voltage coefficient g of a plate with electrodes on its faces, which is d over the free crystal's permittivity, both along its normal, is 113 mV m/N, along (x, y, z) = (0.07, 0.80, 0.60). The largest shear coefficient of any cut is 44.3 pC/N in size, with the field along (x, y, z) = (0.07, 1.00, 0.00), and the shear in a plane that contains the field. The crystal isn't polar, so an equal pressure on all sides gives no polarisation."]}, "run_times": {"this_property": ["r²SCAN DFPT Γ-point phonons, permittivity and Born charges with their ground state (12 atoms, 128 k-points, further k-points of its own for the field's response): 54 s on 16 vCPUs (Intel Xeon).", "r²SCAN single point with Berry-phase polarisation, 5 runs (12 atoms, 5×5×5 k-mesh): 13 to 29 s each on 4 vCPUs (Intel Xeon), summing to 1.9 min.", "Together these used 22 vCPU-minutes."]}}